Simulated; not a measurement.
{"formula": "C15H11BrO2S", "space_group": "P-1", "property": "relaxed structure and formation energy", "method": {"name": "r²SCAN+rVV10", "program": "dft", "known_error": "On molecular and organic crystals with hydrogen in our tests, none with a Hubbard U, it put 14 formation energies 0.1 eV per atom below their measured enthalpies, and made volumes 5% too small, on average. Its competing phases and elements may have used any of our builds. Put on one zero, their energies agreed within 0.13 meV per atom in nine of ten, but about one magnetic run in fifty ended in another state."}, "notes": ["The hull is built from a list of measured and predicted phases of these elements, in the same method. Most of those were relaxed by a learned potential and then loosely by DFT, which in a few left the potential's cell as it was.", "The formation energy leaves out zero-point energy, which matters with so much hydrogen.", "The cohesive energy is relative to free atoms, and not to free molecules.", "An organic compound can lie far above the hull and still keep, since its bonds change only over high barriers.", "The groups are judged by their atoms' distances, and leave out bonds to metals.", "A label such as C1 counts that element's sites, in the structure's order.", "The formation energy is relative to graphite, H₂ molecules, O₂ molecules, orthorhombic S₈ and solid Br₂.", "Our list of phases has no other structure of this formula, so none was compared.", "In a crystal of molecules, the gap in r²SCAN+rVV10 was typically 35 to 45% narrower than by G₀W₀ in our tests."], "caution": "Some of these results are doubtful; see the notes after them.", "structure": {"cell": {"a": 8.219, "b": 7.664, "c": 10.738, "alpha": 92.21, "beta": 94.53, "gamma": 110.71}, "sites": [["C", "2i", -0.0009, 0.2472, 0.4661], ["C", "2i", 0.0146, 0.2221, 0.2379], ["C", "2i", 0.0557, 0.8635, 0.8801], ["C", "2i", 0.0704, 0.7397, 0.423], ["C", "2i", 0.0745, 0.8418, 0.6569], ["C", "2i", 0.0732, 0.3644, 0.6677], ["C", "2i", 0.0918, 0.4201, 0.7949], ["C", "2i", 0.2154, 0.0121, 0.8953], ["C", "2i", 0.2336, 0.9931, 0.673], ["C", "2i", 0.2218, 0.4099, 0.6023], ["C", "2i", 0.2599, 0.519, 0.8488], ["C", "2i", 0.304, 0.0765, 0.7916], ["C", "2i", 0.309, 1.0047, 0.3086], ["C", "2i", 0.3892, 0.5105, 0.6554], ["C", "2i", 0.4067, 0.5658, 0.782], ["H", "2i", -0.0194, 0.3894, 0.849], ["H", "2i", 0.0132, 0.1885, 0.0392], ["H", "2i", 0.1358, 0.342, 0.2496], ["H", "2i", 0.212, 0.9575, 0.2273], ["H", "2i", 0.2711, 0.0784, 0.9877], ["H", "2i", 0.3007, 0.0494, 0.5924], ["H", "2i", 0.2853, 0.1117, 0.3665], ["H", "2i", 0.4265, 0.194, 0.8016], ["H", "2i", 0.4413, 0.0572, 0.2805], ["H", "2i", 0.4649, 0.3591, 0.1701], ["H", "2i", 0.4973, 0.4602, 0.3961], ["O", "2i", 0.1772, 0.337, 0.481], ["O", "2i", 0.3119, 0.6624, 0.3099], ["S", "2i", 0.2942, 0.8077, 0.3995], ["Br", "2i", 0.2933, 0.5907, 0.0231]], "relaxed_in": "r²SCAN+rVV10", "before_relaxation": {"source": "a measured one from the Crystallography Open Database", "space_group": "P-1", "cell": {"a": 8.155, "b": 8.174, "c": 10.808, "alpha": 91.99, "beta": 94.73, "gamma": 112.75}, "sites": [["C", "2i", 0.0136, 0.2563, 0.4735], ["C", "2i", 0.0269, 0.2394, 0.2457], ["C", "2i", 0.0412, 0.846, 0.8714], ["C", "2i", 0.059, 0.7315, 0.419], ["C", "2i", 0.0587, 0.8331, 0.6497], ["C", "2i", 0.0862, 0.3753, 0.6722], ["C", "2i", 0.1027, 0.4332, 0.7976], ["C", "2i", 0.1933, 0.0019, 0.8859], ["C", "2i", 0.2106, 0.9913, 0.6656], ["C", "2i", 0.2395, 0.4211, 0.6105], ["C", "2i", 0.2733, 0.5333, 0.8524], ["C", "2i", 0.2778, 0.0747, 0.7833], ["C", "2i", 0.3001, 0.9885, 0.3037], ["C", "2i", 0.4099, 0.5223, 0.6644], ["C", "2i", 0.4255, 0.5792, 0.7886], ["H", "2i", 0.0035, 0.4056, 0.842], ["H", "2i", 0.0154, 0.2017, 0.0593], ["H", "2i", 0.1289, 0.3442, 0.2549], ["H", "2i", 0.2135, 0.9423, 0.2323], ["H", "2i", 0.2387, 0.0579, 0.9649], ["H", "2i", 0.2671, 0.0411, 0.5967], ["H", "2i", 0.2748, 0.0766, 0.3504], ["H", "2i", 0.3796, 0.1796, 0.7933], ["H", "2i", 0.4175, 0.0417, 0.2771], ["H", "2i", 0.4627, 0.3519, 0.1704], ["H", "2i", 0.4911, 0.4492, 0.3801], ["O", "2i", 0.1965, 0.3474, 0.4896], ["O", "2i", 0.3162, 0.6755, 0.3177], ["S", "2i", 0.2897, 0.8112, 0.3999], ["Br", "2i", 0.3044, 0.6101, 0.024]]}}, "values": {"formation_energy_eV_per_atom": -0.069, "energy_above_hull_meV_per_atom": 243, "cohesive_energy_eV_per_atom": 5.12, "band_gap_eV": 2.89, "gap_is_direct": false, "least_direct_gap_eV": 2.92, "density_g_per_cm3": 1.77, "volume_Å3_per_atom": 10.48, "magnetic_order": "none", "covalent_groups_of_non_metals_per_formula_unit": {"C15H11BrO2S": 1}, "dimensions_of_bonding": 0, "is_polar": false, "nearest_neighbours_Å": {"C–H": 1.08, "C–O": 1.37, "C–C": 1.38, "O–S": 1.5, "C–Br": 1.9}, "neighbours": {"C1 and C10": "1 O at 1.37 Å and 2 C at 1.38 to 1.45 Å", "C2, C3, C7, C8, C9, C12, C14 and C15": "1 H at 1.08 to 1.09 Å and 2 C at 1.38 to 1.40 Å (C–C–C 116 to 120°)", "C4": "2 C at 1.38 and 1.44 Å (107° apart) and 1 S at 1.77 Å", "C5 and C6": "3 C at 1.40 to 1.45 Å", "C11": "2 C at 1.38 and 1.40 Å (123° apart) and 1 Br at 1.90 Å", "C13": "3 H at 1.09 Å and 1 S at 1.80 Å", "H1, H2, H3, H4, H5, H6, H7, H8, H9, H10 and H11": "1 C at 1.08 to 1.09 Å", "O1": "2 C at 1.37 Å (107° apart)", "O2": "1 S at 1.50 Å", "S": "1 O at 1.50 Å and 2 C at 1.77 and 1.80 Å", "Br": "1 C at 1.90 Å"}, "lowest_mixture_of_other_formulas": [{"formula": "C", "share_of_atoms": 0.45}, {"formula": "CH4", "space_group": "I-43m", "share_of_atoms": 0.25, "formation_energy_eV_per_atom": -0.258, "structure_is_from": "the Materials Project"}, {"formula": "(H3O)Br·2H2O", "space_group": "Cc", "share_of_atoms": 0.183, "formation_energy_eV_per_atom": -0.978, "structure_is_from": "the Materials Project"}, {"formula": "(H3O)Br", "space_group": "R3m", "share_of_atoms": 0.083, "formation_energy_eV_per_atom": -0.827, "structure_is_from": "the Materials Project"}, {"formula": "S", "share_of_atoms": 0.033}], "energy_above_that_mixture_meV_per_atom": 243}, "measured": ["Measured at 173 K: a = 8.155 Å, b = 8.174 Å, c = 10.808 Å, α = 91.99°, β = 94.73° and γ = 112.75° (Choi et al., Acta Crystallographica E, 2007; COD 2212450). The relaxed volume is 4.7% smaller. In the measured cell, the relaxed fractional coordinates put every atom but H within 0.22 Å of its measured place, and every H within 0.36 Å. A measured place of H is often rough, above all where it was found with X-rays, which hardly see H and put it too near the atom that it is bonded to."], "notes_on_the_results": {"notes": ["DFT reaches this structure both by itself and after a learned potential has taken the relaxation's first steps. No distortion of lower symmetry was looked for, except any that an order of spins or orbitals brings, so the crystal may be unstable against one.", "Its cell's b ends 6% shorter than in the measured structure from which it began. The calculation leaves out thermal and zero-point expansion.", "The strongest bonds, judged by their lengths, form separate C₁₅H₁₁O₂SBr groups, and the shortest contact between those is H–H at 2.28 Å. Between atoms other than H it is O–Br at 3.09 Å.", "No moments survive from a start with parallel spins.", "The band gap is indirect, from a point near k = (−0.28, 0.41, 0.23) to the zone-boundary point k = (0, 0.5, 0). At their nearest, the two edges' k-points lie 0.29 Å⁻¹ apart. The least direct gap lies at the zone-boundary point k = (0, 0.5, 0). Here k is in the reciprocal axes of the conventional cell."]}, "run_times": {"relaxation_and_ground_state": ["The learned potential PET-MAD, first guess at the structure, which DFT may not use (60 atoms): 71 s on 4 vCPUs (AMD EPYC).", "r²SCAN+rVV10 single point, 2 runs (60 atoms, 18 k-points, spin-polarised): 21 to 28 s each on 16 vCPUs (Intel Xeon).", "r²SCAN+rVV10 relaxation, 5 runs (60 atoms): from 8 s (12 k-points, 2 steps) to 48 s (64 k-points, 2 steps) on 16 vCPUs, summing to 2.6 min.", "r²SCAN+rVV10 single point with band energies, 3 runs (60 atoms, 18 k-points): from 8 s (bands at 22 k-points) to 43 s (bands at 65 k-points) on 16 vCPUs, summing to 71 s.", "Together these used 78 vCPU-minutes."]}}